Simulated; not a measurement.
{"formula": "LiNbO3", "space_group": "P4mm", "property": "band gap under pressure", "method": {"name": "r²SCAN, from cells of slightly less and more volume with the shape and atoms relaxed, at 0 K", "program": "dft", "known_error": "In our tests of r²SCAN on nine mostly stiff crystals without moments, the gap's dE/d ln V was on average 1.0 eV from the measured one and its dE/dP 7 meV per GPa, though a soft crystal's error per GPa can be many times that."}, "notes": ["The remaining notes are on the crystal's structure and ground state.", "The gap in r²SCAN is typically 20 to 30% too narrow, by our tests."], "caution": "Some of these results are doubtful; see the notes after them.", "values": {"gap_slope_with_pressure_meV_per_GPa": -18.4, "gap_slope_with_log_volume_eV": 1.93, "least_direct_gap_slope_with_log_volume_eV": 0.18, "hydrostatic_bulk_modulus_GPa": 104}, "measured": ["Measured on LiNbO3 (trigonal, R3c): bulk modulus 117.38 GPa (single crystal, 298 K, Hill average of single-crystal constants, adiabatic, ultrasonic pulse).", "Measured on LiNbO3 (R3c): bulk modulus 112 GPa.", "Measured on LiNbO3 (R3c): bulk modulus 115.4 GPa (single crystal, 298 K, constant E, Reuss value from measured single-crystal elastic constants)."], "structure": {"cell": {"a": 3.896, "c": 4.136}, "sites": [["Li", "1a", 0, 0, 0], ["Nb", "1b", 0.5, 0.5, 0.2697], ["O", "1b", 0.5, 0.5, 0.6995], ["O", "2c", 0.5, 0, 0.1786]], "relaxed_in": "r²SCAN", "starting_structure": "a calculated one from the Open Quantum Materials Database"}, "ground_state": {"method": "r²SCAN", "program": "dft", "energy_above_hull_meV_per_atom": 86, "band_gap_eV": 2.44, "magnetic_order": "none"}, "notes_on_the_results": {"notes": ["With 2% less and more volume (steps of 0.02 in ln V), and the shape and atoms relaxed, the pressure changes by +2.34 and −1.84 GPa, which is a bulk modulus of 104 GPa. Each 1% of volume changes a by 0.17% and c by 0.66%.", "The r²SCAN gap changes by −37 meV when squeezed and by +40 meV when stretched, so dE/d ln V is 1.93 eV and dE/dP is −18.4 meV per GPa.", "The least direct gap changes by −2 meV when squeezed and by +5 meV when stretched, so its dE/d ln V is 0.18 eV and its dE/dP is −1.7 meV per GPa. The two sides differ, so that slope is rough.", "A slope of under 1 eV in the volume is within the method's error, so even its sign is unsure.", "The remaining notes are on the crystal's structure and ground state.", "The crystal lies 86 meV per atom above another structure of this formula, a measured one (COD 2101175) in space group R3c."]}, "run_times": {"this_property": ["r²SCAN relaxation in a fixed cell, 7 runs (5 atoms, 588 k-points): from 10 s (2 steps) to 25 s (6 steps) on 4 vCPUs (Intel Xeon), summing to 1.7 min.", "r²SCAN single point with band energies, 3 runs (5 atoms, bands at 43 k-points): from 5 s (128 k-points) to 6 s (150 k-points) on 4 vCPUs (Intel Xeon), summing to 16 s.", "Together these used 7.8 vCPU-minutes."]}}